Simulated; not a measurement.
{"formula": "Cr5RuRh6", "space_group": "Immm", "property": "Bader charges", "method": {"name": "r²SCAN, with Bader's analysis of the density", "program": "our DFT code", "known_error": "In our tests on over 100 crystals, our DFT code's and VASP's mean charges of an element differed by 0.01 e in the median, and by about 0.3 e at most, in perchlorates, where our DFT code's match a calculation with all the electrons."}, "notes": ["Sites are numbered by element in the order of the structure's list, and are given only where an element's atoms differ by 0.05 e or more.", "A Bader charge is not an oxidation state: in a salt it's usually smaller, and in an alloy it also counts how the atoms share the space.", "Our own script averages the atoms' charges, and gives any maximum of the density on a bond between two like atoms of a non-metal or metalloid to those atoms.", "Electrons between the atoms, as in an electride, count as an atom's unless the density has a maximum there.", "The remaining notes are on the crystal's structure and ground state.", "r²SCAN puts the magnetic metals Cr, Fe and Co too low in energy beside many of their compounds, so one that has been made can seem unstable, most of all where that element is among its competing phases.", "r²SCAN can give a metal moments that are too large, or that the real one lacks, and can choose the wrong order.", "r²SCAN's large moments on Cr made several metals' volumes over 5% too large in our tests."], "caution": "The crystal's structure or ground state is in some doubt; see the notes after the results.", "values": {"mean_charges_e": {"Cr": 0.84, "Ru": -0.09, "Rh": -0.68}, "charges_of_unlike_sites_e": {"Cr1": 0.8, "Cr2": 0.88, "Cr3": 0.81, "Rh1": -0.64, "Rh2": -0.7}, "mean_basin_volumes_Å3": {"Cr": 10.3, "Ru": 14.6, "Rh": 16.1}}, "structure": {"cell": {"a": 3.816, "b": 7.455, "c": 11.449}, "sites": [["Cr", "2a", 0, 0, 0], ["Cr", "4i", 0, 0, 0.3377], ["Cr", "4j", 0.5, 0, 0.1673], ["Ru", "2d", 0.5, 0, 0.5], ["Rh", "4h", 0, 0.2522, 0.5], ["Rh", "8l", 0, 0.2488, 0.1668]], "relaxed_in": "r²SCAN", "starting_structure": "a calculated one from the Alexandria database"}, "ground_state": {"method": "r²SCAN", "program": "our DFT code", "energy_above_hull_meV_per_atom": 10, "magnetic_order": "antiferromagnetic"}, "notes_on_the_results": {"notes": ["The remaining notes are on the crystal's structure and ground state.", "The ground state leaves out spin–orbit coupling, which is strong on Ru, and can change or remove the moments, and with them the order and any gap."]}, "run_times": {"this_property": ["Our DFT code, r²SCAN single point with Bader charges (24 atoms, 270 k-points, spin-polarised): 71 s on 16 vCPUs (AMD EPYC)."]}}